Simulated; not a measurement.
{"formula": "YIrGe2", "space_group": "Immm", "property": "vacancy", "of": {"defect": "Ir vacancy", "charge": 0}, "method": {"name": "r²SCAN supercell, relaxed in a fixed cell", "program": "dft", "known_error": "In 25 pure metals the vacancy's energy was 0.3 eV from the measured one on average and up to 1.1 eV off; no alloy or metallic compound was checked, and of magnetic compounds only two oxides, whose O vacancies were 0.3 and 0.9 eV too high."}, "notes": ["It is in a supercell of 48 atoms that repeats every 9.4 Å.", "In the compound the chemical potential of Ir is at most its element's, and wherever it is lower, the vacancy costs less by as much.", "The values leave out spin–orbit coupling."], "values": {"formation_energy_with_its_atom_put_in_its_element_eV": 2.53, "the_same_with_no_atom_moved_eV": 2.74, "element_as": "fcc Ir (space group Fm-3m)", "change_of_net_moment_muB": 0.0}, "structure": {"cell": {"a": 4.267, "b": 8.836, "c": 16.075}, "sites": [["Y", "4g", 0, 0.2396, 0], ["Y", "4i", 0, 0, 0.2058], ["Ir", "8l", 0, 0.2485, 0.3546], ["Ge", "4i", 0, 0, 0.4224], ["Ge", "4j", 0.5, 0, 0.0767], ["Ge", "8l", 0, 0.346, 0.201]], "relaxed_in": "r²SCAN", "starting_structure": "a calculated one from the Materials Project"}, "ground_state": {"method": "r²SCAN", "program": "dft", "energy_above_hull_meV_per_atom": 0, "magnetic_order": "none"}, "notes_on_the_results": {"notes": ["Relaxing moves the nearest atoms: 5 Ge by between 0.24 Å inwards and 0.20 Å outwards.", "A learned potential (PET-OMat) gave DFT its first guess, and found no other low minimum by pushing the atoms around this vacancy."]}, "run_times": {"this_property": ["The learned potential PET-OMat, relaxations of a supercell with a vacancy (47 atoms, 1 defect position): 47 s on 16 vCPUs (AMD EPYC).", "r²SCAN relaxation in a fixed cell, 2 runs (3×3×3 k-mesh, 5 steps): 74 s (47 atoms) and 78 s (48 atoms) on 16 vCPUs (AMD EPYC).", "r²SCAN single point, 5 runs: from 50 s (47 atoms, 3×3×3 k-mesh) to 3.1 min (47 atoms, 160 k-points) on 16 vCPUs (AMD EPYC), summing to 8.1 min.", "r²SCAN single point (16 atoms, 81 k-points): 28 s on 4 vCPUs (AMD EPYC).", "Together these used 3.1 vCPU-hours.", "Its runs, timed or not, include those on the perfect crystal, but not any shared ones behind its element's energy."]}}